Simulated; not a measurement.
{"property": "capture of carriers at a defect's level", "host": "silicon", "formula": "Si", "space_group": "Fd-3m", "defect": "Se on a site of Si next to a vacancy of Si", "symbol": "Se_Si–v_Si", "level": "(+1/0)", "series": ["Capture at the levels of Se_Si–v_Si in silicon", "Capture at the (+1/0) level of Se_Si in silicon, alone and with a neighbouring defect", "Capture at the (+1/0) level of v_Si in silicon, alone and with a neighbouring defect"], "method": "Every value is calculated by DFT, and not measured, in our plane-wave PAW DFT code. Each is under its method's name: the screened hybrid HSE06; DD-r²SCAN, which is r²SCAN with a share of 1/ε∞ = 0.089 of unscreened exact exchange; the middle-range hybrid HISS; or plain r²SCAN, whose gap is too narrow. The cell has 216 sites, on r²SCAN's lattice, with a shifted 2×2×2 k-mesh and smooth cutoffs centred on 300 eV (HSE06 and HISS) and 450 eV (DD-r²SCAN and r²SCAN). Each charge's start came from a search of many sites, shapes and spins in r²SCAN and HSE06, on an earlier build. HSE06 relaxed those starts. To find two states that a downhill path joins, one charge's structure is then given the other charge and relaxed. Each method relaxed both states at those spins, and followed each along the line through the minima, with closed shells kept unpolarised. Lower electronic states were searched for at both minima's structures, and not at the other points. The points take a looser SCF tolerance than the default, which moved a test's energy by under 0.2 meV. Where the carrier leaves its orbital on the defect, the difference of the two curves is extended as a straight line. Levels have Kumagai and Oba's correction (Phys. Rev. B 89, 195205), and count from that method's own band edges. Cross-sections follow Alkauskas, Yan and Van de Walle (Phys. Rev. B 90, 075202), on each method's anharmonic curves. All take HSE06's electron–phonon coupling with the bands within 26 meV of the edge, uncorrected for the cell's charge, and a point charge's Sommerfeld factor at HSE06's harmonic mean mass. That analysis is by our own code. There is no spin–orbit coupling, dispersion term, vibrational entropy or narrowing of the gap by vibrations.", "lab_check": {"result": "This kind missed most of the marks that were set before it was compared with measurements. Only its levels passed. The figures are HSE06's, mostly for Si, Ge and GaN, and no gate oxide or silicon nitride was checked.", "levels": "Passed in HSE06 and DD-r²SCAN, and missed in the other two. 55 of 57 were found, and missed by 0.13 eV on average (10% of the gap), and by up to 0.67. DD-r²SCAN's missed by 0.13, HISS's by 0.18 and r²SCAN's by 0.28. Differences within a host missed by 0.14 eV, which is 90% of their mean size, though those over 0.2 eV had the right sign in 93% of pairs. The only three in oxides (Ga₂O₃ and ZnO) were all about 0.4 eV too shallow (34 to 71% of their depth). HSE06's gaps of GaN and AlN are 8% too narrow, and the other hybrids' 5 to 16% too wide. Oxides' gaps may be further off.", "relaxation_energies": "Missed. 20 were too large by 0.17 eV on average (53% of the measured mean), as an offset and not a factor, and the other hybrids' were larger still. In GaN about 0.07 eV of that comes from how the measured ones are defined. Changes within a host were good to 28%, and those over 0.1 eV had the right sign in 96% of pairs. Ten phonon energies were 37% too low, largely as they leave out the ions beyond the cell.", "light": "Missed. All 16 energies were too low, by 0.45 eV on average (17%; DD-r²SCAN's missed by 12% and HISS's by 11%) and by up to 1.3 in ZnO, though changes over 0.2 eV within a host all had the right sign. Ten widths in GaN were within 11% on average, but their order was unreliable.", "cross_sections": "Missed badly. 30 of 44 got a value. The 16 that release under three times their relaxation energy were off by a median factor of 10, and by up to 10⁵. The other 14 were off by a median factor of about 6,000, and by up to 10¹⁰ or more, nearly all too low, as were all 7 at attractive centres.", "barriers": "Missed. The cross-sections' own had a value for only 11, which missed by 0.02 eV on average, or as much as their size. Of the 16 classical barriers on the curves, 8 were under 0.1 eV, and the rest were 0.12 to 2.3 eV. So a high barrier or a small cross-section here doesn't show that the real capture is slow."}, "known_error": "A random sample, of 69 levels of 25 defects, was repeated in HSE06 in a cell about twice as large, at one k-point. In gaps over 2 eV the levels moved by 0.3% of the gap on average, the relaxation energies by 1.5% of their mean and the barriers by 5% of theirs. In narrower gaps those were 1.3%, 7% and 27%, the last mostly in a few cases. Cross-sections typically moved under twofold, but at worst by over 10⁵ (in Ge). By the later, fuller set of those repeats, about one in nine distances between the minima, and one in seven Huang–Rhys factors, moved by 10% or more. Searching 26 crossings in all coordinates changed their barriers by about 20% of their mean, and lowered 5 by over 0.1 eV. In a small cell, VASP's HSE06 repeated 172 sums of the two relaxation energies to 0.3% of their mean in the wider gaps, and to 0.5% in the narrower. In one more it ended in another electronic state, and was 55% higher. A barrier that rests on an extended curve is rough. Searching 61 defects again, with three times the random moves, found a lower state at 7 of their 183 stable charges (4%).", "definitions": "Q is the mass-weighted distance along the straight line from the higher charge's minimum (x = 0) to the lower's (x = 1). A charge's relaxation energy is its energy at the other's structure above its own minimum. Its phonon energy is from the cell's curvature along Q about that minimum, and its Huang–Rhys factor counts the phonons in its relaxation. A barrier on the curves is the least classical energy at which the two states meet, with the carrier at its band's edge. Tunnelling or a crossing off the line can make a real activation energy far lower, and a repulsive centre's field adds to it. Marcus's is (released − λ)²/4λ, for the mean relaxation energy λ, where the two are within twofold. A capture is inverted if it releases more than the final charge's relaxation energy. Light's energies are vertical ones, between the level and that band's edge. They're given where they lie in the gap and both charges keep the carrier on the defect, and don't show that it glows. A width is at half height, for a Gaussian. It takes one vibration along the line for all those in the cell, and so is narrower than they would give wherever soft and stiff ones both take part. A cross-section is for direct capture by many phonons alone, into one final structure, and is the coefficient over √(3kT/m), with the density-of-states mass. It leaves out capture through excited or hydrogen-like states, other vibrations, Auger capture and light, so a real one can be far larger. The carrier is taken to be in its band, though many oxides trap holes by themselves. A host's atom between the sites, with an empty site beside it, has sometimes just swung aside by about 1 Å, with its bonds whole. A small v is a vacancy.", "notes_with_values_in_HSE06_unless_they_name_another_method": ["Some of these results are doubtful; see the notes after them."], "band_gap_eV": {"HSE06": 1.14, "DD-r²SCAN": 1.15, "HISS": 1.42, "r²SCAN": 0.77}, "level_above_valence_band_eV": {"HSE06": 0.56, "DD-r²SCAN": 0.5, "HISS": 0.73, "r²SCAN": 0.32}, "distance_between_the_minima_u½Å": {"HSE06": 3.61, "DD-r²SCAN": 3.35, "HISS": 3.72, "r²SCAN": 3.1}, "longest_move_of_an_atom_Å": {"HSE06": 0.28, "DD-r²SCAN": 0.27, "HISS": 0.3, "r²SCAN": 0.25}, "states": [{"charge": 1, "net_spin_μB": 1, "structure_in_HSE06": "One Se lies on a 4-fold site of Si, with 3 Si at 2.42 to 2.44 Å. A 4-fold site of Si is empty, 2.37 Å from the Se.", "relaxation_is_a_rough_one_from_an_extended_curve_in": "r²SCAN", "relaxation_energy_eV": {"HSE06": 0.23, "DD-r²SCAN": 0.19, "HISS": 0.18, "r²SCAN": 0.17}, "phonon_energy_meV": {"HSE06": 14, "DD-r²SCAN": 14, "HISS": 14, "r²SCAN": 13}, "Huang_Rhys_factor": {"HSE06": 16.0, "DD-r²SCAN": 14.0, "HISS": 13.0, "r²SCAN": 13.0}}, {"charge": 0, "net_spin_μB": 2, "structure_in_HSE06": "One Se lies on a 4-fold site of Si, with 3 Si at 2.43 Å. A 4-fold site of Si is empty, 2.33 Å from the Se.", "relaxation_energy_eV": {"HSE06": 0.26, "DD-r²SCAN": 0.23, "HISS": 0.3, "r²SCAN": 0.2}, "phonon_energy_meV": {"HSE06": 14, "DD-r²SCAN": 14, "HISS": 15, "r²SCAN": 14}, "Huang_Rhys_factor": {"HSE06": 18.0, "DD-r²SCAN": 16.0, "HISS": 20.0, "r²SCAN": 14.0}}], "electron_capture": {"reaction": "Se_Si–v_Si(+1) + e⁻ → Se_Si–v_Si(0)", "centre": "attractive", "energy_released_eV": {"HSE06": 0.58, "DD-r²SCAN": 0.65, "HISS": 0.69, "r²SCAN": 0.45}, "barrier_rests_on_an_extended_curve_in": "HSE06, DD-r²SCAN, HISS and r²SCAN", "barrier_on_the_curves_eV": {"HSE06": "0.1 to 0.3, by where the extension begins", "DD-r²SCAN": 0.34, "HISS": 0.24, "r²SCAN": 0.1}, "Marcus's_barrier_eV": {"HSE06": 0.11, "DD-r²SCAN": 0.23, "HISS": 0.21, "r²SCAN": 0.1}, "emitted_light_eV": {"HSE06": 0.32, "DD-r²SCAN": 0.41, "HISS": 0.39, "r²SCAN": 0.25}, "its_width_at_0_K_eV": {"HSE06": 0.13, "DD-r²SCAN": 0.13, "HISS": 0.14, "r²SCAN": 0.12}, "absorbed_light_that_frees_the_carrier_eV": {"HSE06": 0.8, "DD-r²SCAN": 0.83, "HISS": 0.87}, "doubts_on_the_cross_section": "An attractive centre often captures much faster through its hydrogen-like states.", "direct_multiphonon_cross_section_at_300_K_cm²": {"DD-r²SCAN": 6.4e-18, "HISS": 6.6e-17, "r²SCAN": 2e-15}, "its_range_among_the_hybrids_in_decades": 1.0, "in_HSE06": {"coupling_eV_per_u½Å": 0.019, "coupling_taken_at": "Se_Si–v_Si(+1)", "Sommerfeld_factor_at_300_K": 7.4}}, "hole_capture": {"reaction": "Se_Si–v_Si(0) + h⁺ → Se_Si–v_Si(+1)", "centre": "neutral", "energy_released_eV": {"HSE06": 0.56, "DD-r²SCAN": 0.5, "HISS": 0.73, "r²SCAN": 0.32}, "barrier_rests_on_an_extended_curve_in": "HSE06, DD-r²SCAN, HISS and r²SCAN", "barrier_on_the_curves_eV": {"HSE06": 0.14, "DD-r²SCAN": 0.14, "HISS": 0.27, "r²SCAN": 0.05}, "Marcus's_barrier_eV": {"HSE06": 0.1, "DD-r²SCAN": 0.1, "HISS": 0.25, "r²SCAN": 0.03}, "emitted_light_eV": {"HSE06": 0.34, "DD-r²SCAN": 0.32, "HISS": 0.55}, "absorbed_light_that_frees_the_carrier_eV": {"HSE06": 0.82, "DD-r²SCAN": 0.74, "HISS": 1.03, "r²SCAN": 0.52}, "direct_multiphonon_cross_section_at_300_K_cm²": {"HSE06": 2.5e-16, "DD-r²SCAN": 2.9e-16, "HISS": 4.8e-18, "r²SCAN": 4.3e-15}, "its_range_among_the_hybrids_in_decades": 1.8, "in_HSE06": {"coupling_eV_per_u½Å": 0.011, "coupling_taken_at": "Se_Si–v_Si(+1)", "Sommerfeld_factor_at_300_K": 1.0, "coefficient_at_300_K_cm³_per_s": 3.9e-09, "cross_section_cm²": {"150 K": 1.8e-17, "450 K": 7.8e-16}, "its_activation_energy_near_300_K_eV": 0.08}}, "agreement_between_methods": {"the_level_lies": {"in the gap's lower half": "HSE06, DD-r²SCAN and r²SCAN", "in the gap's upper half": "HISS"}, "the_lower_barrier_on_the_curves_is": {"the hole's": "DD-r²SCAN", "neither, within 0.05 eV or both too high": "HISS and r²SCAN"}, "the_electron's_capture_is": {"inverted": "HSE06, DD-r²SCAN, HISS and r²SCAN"}, "the_hole's_capture_is": {"inverted": "HSE06, DD-r²SCAN, HISS and r²SCAN"}, "range_of_λ_among_the_hybrids_as_percent_of_its_mean": 14}, "atoms_in_HSE06": {"orbital_that_takes_the_carrier": "By Löwdin's projections at x = 0.5 and one k-point, which can make like atoms differ, it has 29% on Si1 (mostly p) and 24% on Si2 (mostly p), and 12% on the half of the atoms that is furthest from the defect.", "bonds_and_near_distances_that_change_most_Å_from_+1_to_0": ["Si1–Si2 2.949 → 3.460", "Si3–Si2 3.681 → 3.457", "Si1–Si3 3.681 → 3.460", "Si8–Si1 2.488 → 2.373", "Si7–Si2 2.488 → 2.374", "Si9–Si7 2.437 → 2.374", "Si8–Si10 2.437 → 2.374", "Si10–Si12 2.401 → 2.365", "Si9–Si11 2.401 → 2.365"], "shortest_distances_between_a_vacancy's_neighbours_Å": ["Si–Si 2.95 → 3.46 (3.85 in the perfect crystal)", "Si–Si 3.68 → 3.46 (3.85 in the perfect crystal)", "Si–Si 3.68 → 3.46 (3.85 in the perfect crystal)", "Si–Se 3.70 → 3.70 (3.85 in the perfect crystal)", "Si–Se 3.70 → 3.70 (3.85 in the perfect crystal)", "Si–Se 3.92 → 3.70 (3.85 in the perfect crystal)"], "columns": "atom | place at x = 0, in Å from the defect's middle | move to x = 1, in Å | moments at x = 0 and 1, in μB", "nearest_atoms": ["Se1 | -0.68 -0.68 0.69 | 0.02 0.02 -0.03 | 0.01 0.03", "Si1 | 1.75 -0.33 -2.07 | 0.20 -0.16 0.12 | 0.04 0.34", "Si2 | -0.33 1.75 -2.07 | -0.16 0.20 0.12 | 0.04 0.34", "Si3 | 2.09 2.09 0.68 | -0.14 -0.14 -0.19 | 0.47 0.34", "Si4 | 0.67 -2.10 2.12 | 0.01 0.01 -0.03 | 0.00 0.00", "Si5 | -2.10 0.67 2.12 | 0.01 0.01 -0.03 | 0.00 0.00", "Si6 | -2.11 -2.11 -0.68 | 0.01 0.01 0.00 | 0.01 0.00", "Si7 | -1.83 3.21 -0.72 | -0.13 0.14 0.00 | 0.00 0.05", "Si8 | 3.21 -1.83 -0.72 | 0.14 -0.13 0.00 | 0.00 0.05", "Si9 | -3.29 4.65 -2.03 | -0.08 0.08 -0.01 | 0.00 0.03", "Si10 | 4.65 -3.29 -2.03 | 0.08 -0.08 -0.01 | 0.00 0.03", "Si11 | -4.70 6.06 -0.70 | -0.05 0.05 0.01 | 0.00 0.01", "Si12 | 6.06 -4.70 -0.70 | 0.05 -0.05 0.01 | 0.00 0.01"]}, "curves_in_HSE06": {"columns": "x | Q in u½Å | the cell's energy in eV above its own minimum, of Se_Si–v_Si(+1) | of Se_Si–v_Si(0). Brackets mark a point that the curve leaves out, as one charge's electrons are changing their state there or before it, and a dash one that wasn't obtained.", "points": ["-1.83 | -6.60 | 2.704 | –", "-1.51 | -5.45 | 1.488 | –", "-1.14 | -4.12 | 0.680 | (1.257)", "-0.71 | -2.55 | 0.209 | (0.776)", "0.00 | 0.00 | 0.000 | 0.261", "0.25 | 0.90 | 0.018 | 0.150", "0.50 | 1.80 | 0.068 | 0.069", "0.75 | 2.71 | 0.144 | 0.018", "1.00 | 3.61 | (0.226) | 0.000", "1.70 | 6.13 | (0.288) | 0.180", "2.25 | 8.10 | – | 0.630", "2.80 | 10.10 | – | 1.420", "3.36 | 12.13 | – | 2.619"]}, "host_crystal": {"primitive_cell_Å": ["0.0000 2.7221 -2.7221", "-2.7221 -2.7221 0.0000", "0.0000 2.7221 2.7221"], "supercell_matrix": [[-3, -6, -3], [-3, 0, 3], [-3, 0, -3]], "nearest_image_Å": 16.3, "means_over_directions_in_HSE06": {"optical_permittivity": 11.22, "static_permittivity": 11.2}, "masses_of_one_band_and_valley_in_HSE06": {"electron": {"density_of_states": 0.32, "harmonic_mean": 0.26}, "hole": {"density_of_states": 0.57, "harmonic_mean": 0.22}}}, "notes_on_the_results": {"notes_with_values_in_HSE06_unless_they_name_another_method": ["Se_Si–v_Si(0) has parallel spins that are shared among several atoms, which a hybrid's single determinant may favour too much.", "In the search for starts Se_Si–v_Si(0) had another spin within 0.1 eV, so its spin is undecided.", "In HSE06 the range of the electron's barrier includes an extension from a point at which two orbitals seem to mix, which tends to be too high.", "In HSE06, DD-r²SCAN and HISS the carrier changes its orbital on the defect between the minima. The curves keep to one orbital, so barriers beyond that change are less sure."]}, "run_times": ["HSE06 relaxation and search for lower electronic states in our DFT code, 3 runs (215 atoms): 31 to 36 s each on one H200.", "HSE06 in our DFT code: both charges' relaxations, the points of both curves, and the searches for lower electronic states (215 atoms): 335 s on one H200.", "HSE06 relaxation of the perfect supercell, and band edges in the primitive cell, in our DFT code (216 atoms): 23 s on one H200.", "HSE06 electron–phonon couplings with the band edges in our DFT code (215 atoms): 265 s on one H200.", "DD-r²SCAN in our DFT code: both charges' relaxations, the points of both curves, and the searches for lower electronic states (215 atoms): 762 s on one H200.", "DD-r²SCAN relaxation of the perfect supercell, and band edges in the primitive cell, in our DFT code (216 atoms): 22 s on one H200.", "HISS in our DFT code: both charges' relaxations, the points of both curves, and the searches for lower electronic states (215 atoms): 311 s on one H200.", "HISS relaxation of the perfect supercell, and band edges in the primitive cell, in our DFT code (216 atoms): 29 s on one H100.", "r²SCAN in our DFT code: both charges' relaxations, the points of both curves, and the searches for lower electronic states (215 atoms): 3,498 s on 32 vCPUs (AMD EPYC).", "r²SCAN relaxation of the perfect supercell, and band edges in the primitive cell, in our DFT code (216 atoms): 46 s on 32 vCPUs (AMD EPYC)."]}